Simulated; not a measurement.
{"formula": "HgTe", "space_group": "F-43m", "property": "Bader charges", "method": {"name": "r²SCAN+rVV10, with Bader's analysis of the density", "program": "our DFT code", "known_error": "In our tests on over 100 crystals, our DFT code's and VASP's mean charges of an element differed by 0.01 e in the median, and by about 0.3 e at most, in perchlorates, where our DFT code's match a calculation with all the electrons."}, "notes": ["A Bader charge is not an oxidation state: in a salt it's usually smaller, and in an alloy it also counts how the atoms share the space.", "Our own script averages the atoms' charges, and gives any maximum of the density on a bond between two like atoms of a non-metal or metalloid to those atoms.", "Electrons between the atoms, as in an electride, count as an atom's unless the density has a maximum there.", "The values leave out spin–orbit coupling."], "caution": "The crystal's structure or ground state is in some doubt; see the notes after the results.", "values": {"mean_charges_e": {"Hg": 0.17, "Te": -0.17}, "mean_basin_volumes_Å3": {"Hg": 30.0, "Te": 39.5}}, "structure": {"cell": {"a": 6.526}, "sites": [["Hg", "4a", 0, 0, 0], ["Te", "4c", 0.25, 0.25, 0.25]], "relaxed_in": "r²SCAN+rVV10", "starting_structure": "a measured one from the Crystallography Open Database"}, "ground_state": {"method": "r²SCAN+rVV10", "program": "our DFT code", "energy_above_hull_meV_per_atom": 0, "magnetic_order": "none"}, "notes_on_the_results": {"notes": ["The remaining notes are on the crystal's structure and ground state.", "The ground state's bands, in r²SCAN+rVV10, touch or overlap only slightly, and that functional can close a real gap."]}, "run_times": {"this_property": ["Our DFT code, r²SCAN+rVV10 single point with Bader charges (2 atoms, 15×15×15 k-mesh): 8 s on 4 vCPUs (AMD EPYC)."]}}